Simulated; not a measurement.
{"formula": "NaGaSi2O6", "space_group": "C2/c", "property": "infrared spectrum", "method": {"name": "r²SCAN, from the harmonic vibrations at Γ and the Born charges", "program": "dft", "known_error": "In our tests of r²SCAN on 200 measured infrared and Raman lines of 41 crystals, half of the frequencies were within 1.6% and nine in ten within 7%, soft ones worst, but no intensity was compared with a measurement."}, "notes": ["By symmetry, the optical modes are 14Ag + 16Bg, seen in Raman spectra alone; and 13Au + 14Bu, seen in infrared spectra alone.", "Only a few kinds of bond are examined in naming a mode's motion, so it may also stretch others.", "The lines are at their harmonic, transverse frequencies. Stability away from Γ wasn't calculated. Intensities are areas, averaged over directions and for a mole of the formula as it's written. A relative one has the largest as 100, and is null where symmetry forbids the line. Brackets give the direction of the field that is absorbed. Only the main shares of the kinetic energy are given.", "The remaining notes are on the crystal's structure and ground state.", "The gap in r²SCAN is typically 20 to 30% too narrow, by our tests."], "caution": "Some of these results are doubtful; see the notes after them.", "structure": {"cell": {"a": 9.566, "b": 8.696, "c": 5.277, "beta": 107.73}, "sites": [["Na", "4e", 0, 0.2001, 0.25], ["Ga", "4e", 0, 0.5976, 0.25], ["Si", "8f", 0.2087, 0.0913, 0.7668], ["O", "8f", 0.1121, 0.4215, 0.1341], ["O", "8f", 0.1408, 0.2592, 0.6965], ["O", "8f", 0.1472, 0.0098, 0.9914]], "relaxed_in": "r²SCAN", "starting_structure": "a measured one from the Crystallography Open Database"}, "values": {"infrared_active_lines": 27, "strongest_line_cm-1": 874, "its_intensity_km_per_mol": 1251, "total_intensity_km_per_mol": 7101, "highest_polar_longitudinal_frequency_cm-1": 1168, "lines": [{"frequency_cm-1": 120, "symmetry": "Bg", "relative_intensity": null, "raman_active": true, "kinetic_energy": "Na 82%"}, {"frequency_cm-1": 134, "symmetry": "Bu (⊥ b)", "relative_intensity": 3, "raman_active": false, "kinetic_energy": "Na 71%, O 17%"}, {"frequency_cm-1": 135, "symmetry": "Ag", "relative_intensity": null, "raman_active": true, "kinetic_energy": "O 74%, Si 20%"}, {"frequency_cm-1": 157, "symmetry": "Bu (⊥ b)", "relative_intensity": 0, "raman_active": false, "kinetic_energy": "O 56%, Ga 26%"}, {"frequency_cm-1": 169, "symmetry": "Bg", "relative_intensity": null, "raman_active": true, "kinetic_energy": "Ga 68%"}, {"frequency_cm-1": 177, "symmetry": "Bg", "relative_intensity": null, "raman_active": true, "kinetic_energy": "O 66%, Si 20%"}, {"frequency_cm-1": 187, "symmetry": "Ag", "relative_intensity": null, "raman_active": true, "kinetic_energy": "Ga 38%, Na 21%, O 21%"}, {"frequency_cm-1": 194, "symmetry": "Ag", "relative_intensity": null, "raman_active": true, "kinetic_energy": "O 32%, Na 30%, Ga 24%"}, {"frequency_cm-1": 197, "symmetry": "Au (∥ b)", "relative_intensity": 7, "raman_active": false, "kinetic_energy": "O 45%, Ga 40%"}, {"frequency_cm-1": 208, "symmetry": "Ag", "relative_intensity": null, "raman_active": true, "kinetic_energy": "O 46%, Si 23%, Ga 22%"}, {"frequency_cm-1": 218, "symmetry": "Bg", "relative_intensity": null, "raman_active": true, "kinetic_energy": "Na 69%, O 18%"}, {"frequency_cm-1": 229, "symmetry": "Au (∥ b)", "relative_intensity": 7, "raman_active": false, "kinetic_energy": "Na 82%"}, {"frequency_cm-1": 237, "symmetry": "Bu (⊥ b)", "relative_intensity": 0, "raman_active": false, "kinetic_energy": "Na 41%, Ga 37%, O 19%"}, {"frequency_cm-1": 253, "symmetry": "Bu (⊥ b)", "relative_intensity": 13, "raman_active": false, "kinetic_energy": "O 46%, Na 25%, Ga 20%"}, {"frequency_cm-1": 253, "symmetry": "Bg", "relative_intensity": null, "raman_active": true, "kinetic_energy": "Ga 69%"}, {"frequency_cm-1": 275, "symmetry": "Bu (⊥ b)", "relative_intensity": 3, "raman_active": false, "kinetic_energy": "O 61%, Na 29%"}, {"frequency_cm-1": 279, "symmetry": "Au (∥ b)", "relative_intensity": 2, "raman_active": false, "kinetic_energy": "O 80%"}, {"frequency_cm-1": 286, "symmetry": "Ag", "relative_intensity": null, "raman_active": true, "kinetic_energy": "O 50%, Na 34%"}, {"frequency_cm-1": 290, "symmetry": "Bu (⊥ b)", "relative_intensity": 34, "raman_active": false, "kinetic_energy": "O 64%, Ga 25%"}, {"frequency_cm-1": 301, "symmetry": "Bg", "relative_intensity": null, "raman_active": true, "kinetic_energy": "O 70%"}, {"frequency_cm-1": 322, "symmetry": "Au (∥ b)", "relative_intensity": 0, "raman_active": false, "kinetic_energy": "O 79%"}, {"frequency_cm-1": 327, "symmetry": "Bg", "relative_intensity": null, "raman_active": true, "kinetic_energy": "O 83%"}, {"frequency_cm-1": 349, "symmetry": "Ag", "relative_intensity": null, "raman_active": true, "kinetic_energy": "O 95%"}, {"frequency_cm-1": 356, "symmetry": "Bg", "relative_intensity": null, "raman_active": true, "kinetic_energy": "O 87%"}, {"frequency_cm-1": 369, "symmetry": "Ag", "relative_intensity": null, "raman_active": true, "kinetic_energy": "O 84%, Si 15%"}, {"frequency_cm-1": 373, "symmetry": "Bg", "relative_intensity": null, "raman_active": true, "kinetic_energy": "O 77%, Si 16%"}, {"frequency_cm-1": 375, "symmetry": "Au (∥ b)", "relative_intensity": 19, "raman_active": false, "kinetic_energy": "O 88%"}, {"frequency_cm-1": 381, "symmetry": "Bu (⊥ b)", "relative_intensity": 5, "raman_active": false, "kinetic_energy": "O 83%"}, {"frequency_cm-1": 394, "symmetry": "Bu (⊥ b)", "relative_intensity": 13, "raman_active": false, "kinetic_energy": "O 73%, Si 25%"}, {"frequency_cm-1": 398, "symmetry": "Au (∥ b)", "relative_intensity": 0, "raman_active": false, "kinetic_energy": "O 71%, Si 28%"}, {"frequency_cm-1": 400, "symmetry": "Ag", "relative_intensity": null, "raman_active": true, "kinetic_energy": "O 85%"}, {"frequency_cm-1": 452, "symmetry": "Bu (⊥ b)", "relative_intensity": 63, "raman_active": false, "kinetic_energy": "O 78%, Si 18%"}, {"frequency_cm-1": 463, "symmetry": "Au (∥ b)", "relative_intensity": 12, "raman_active": false, "kinetic_energy": "O 73%, Si 25%"}, {"frequency_cm-1": 465, "symmetry": "Bg", "relative_intensity": null, "raman_active": true, "kinetic_energy": "O 53%, Si 38%"}, {"frequency_cm-1": 497, "symmetry": "Au (∥ b)", "relative_intensity": 15, "raman_active": false, "kinetic_energy": "O 71%, Si 28%"}, {"frequency_cm-1": 506, "symmetry": "Ag", "relative_intensity": null, "raman_active": true, "kinetic_energy": "O 82%, Si 18%"}, {"frequency_cm-1": 533, "symmetry": "Bu (⊥ b)", "relative_intensity": 3, "raman_active": false, "kinetic_energy": "O 63%, Si 27%"}, {"frequency_cm-1": 537, "symmetry": "Ag", "relative_intensity": null, "raman_active": true, "kinetic_energy": "O 58%, Si 38%"}, {"frequency_cm-1": 543, "symmetry": "Bg", "relative_intensity": null, "raman_active": true, "kinetic_energy": "O 97%"}, {"frequency_cm-1": 558, "symmetry": "Bg", "relative_intensity": null, "raman_active": true, "kinetic_energy": "O 70%, Si 25%"}, {"frequency_cm-1": 560, "symmetry": "Au (∥ b)", "relative_intensity": 11, "raman_active": false, "kinetic_energy": "O 96%"}, {"frequency_cm-1": 639, "symmetry": "Bu (⊥ b)", "relative_intensity": 12, "raman_active": false, "kinetic_energy": "O 60%, Si 38%"}, {"frequency_cm-1": 682, "symmetry": "Ag", "relative_intensity": null, "raman_active": true, "kinetic_energy": "O 66%, Si 34%"}, {"frequency_cm-1": 743, "symmetry": "Au (∥ b)", "relative_intensity": 2, "raman_active": false, "kinetic_energy": "Si 86%", "motion": "stretches Si–O"}, {"frequency_cm-1": 768, "symmetry": "Bg", "relative_intensity": null, "raman_active": true, "kinetic_energy": "Si 82%, O 17%", "motion": "stretches Si–O"}, {"frequency_cm-1": 843, "symmetry": "Au (∥ b)", "relative_intensity": 6, "raman_active": false, "kinetic_energy": "O 75%, Si 25%", "motion": "stretches Si–O"}, {"frequency_cm-1": 873, "symmetry": "Bg", "relative_intensity": null, "raman_active": true, "kinetic_energy": "O 82%, Si 18%", "motion": "stretches Si–O"}, {"frequency_cm-1": 874, "symmetry": "Bu (⊥ b)", "relative_intensity": 100, "raman_active": false, "kinetic_energy": "O 60%, Si 40%", "motion": "stretches Si–O"}, {"frequency_cm-1": 973, "symmetry": "Ag", "relative_intensity": null, "raman_active": true, "kinetic_energy": "O 62%, Si 38%", "motion": "stretches Si–O"}, {"frequency_cm-1": 975, "symmetry": "Bu (⊥ b)", "relative_intensity": 99, "raman_active": false, "kinetic_energy": "O 76%, Si 24%", "motion": "stretches Si–O"}, {"frequency_cm-1": 977, "symmetry": "Ag", "relative_intensity": null, "raman_active": true, "kinetic_energy": "O 76%, Si 24%", "motion": "stretches Si–O"}, {"frequency_cm-1": 1014, "symmetry": "Bg", "relative_intensity": null, "raman_active": true, "kinetic_energy": "O 64%, Si 36%", "motion": "stretches Si–O"}, {"frequency_cm-1": 1030, "symmetry": "Au (∥ b)", "relative_intensity": 51, "raman_active": false, "kinetic_energy": "O 71%, Si 29%", "motion": "stretches Si–O"}, {"frequency_cm-1": 1034, "symmetry": "Ag", "relative_intensity": null, "raman_active": true, "kinetic_energy": "O 71%, Si 29%", "motion": "stretches Si–O"}, {"frequency_cm-1": 1039, "symmetry": "Bu (⊥ b)", "relative_intensity": 28, "raman_active": false, "kinetic_energy": "O 65%, Si 35%", "motion": "stretches Si–O"}, {"frequency_cm-1": 1053, "symmetry": "Au (∥ b)", "relative_intensity": 60, "raman_active": false, "kinetic_energy": "O 84%, Si 16%", "motion": "stretches Si–O"}, {"frequency_cm-1": 1061, "symmetry": "Bg", "relative_intensity": null, "raman_active": true, "kinetic_energy": "O 85%, Si 15%", "motion": "stretches Si–O"}]}, "ground_state": {"method": "r²SCAN", "program": "dft", "energy_above_hull_meV_per_atom": 0, "magnetic_order": "none"}, "notes_on_the_results": {"notes": ["The second strongest line, at 975 cm⁻¹, is 99% as strong as the strongest, so a small error could make them change places.", "The Born charges, as means over directions and each element's atoms, are 1.10 for Na, 3.30 for Ga, 3.33 for Si and −1.84 for O. A line's dipole needn't follow from the mean Born charges, since their principal values run from −2.83 to −1.21 for O."]}, "run_times": {"this_property": ["r²SCAN DFPT Γ-point phonons, permittivity and Born charges with their ground state (20 atoms, 45 k-points, further k-points of its own for the field's response): 1.9 min on 4 vCPUs (Intel Xeon 6975P-C)."]}}